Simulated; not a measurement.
{"formula": "Nb6PtSb", "space_group": "Pm-3", "property": "optical response and colour of a metal", "method": {"name": "r²SCAN", "program": "dft", "known_error": "In our tests on 21 metals, its reflectance near 633 nm missed the measured one by 4 percentage points in the median, but by 19 to 28 in copper, TiN and AuAl₂, and in an earlier test by 38 in VN."}, "notes": ["The spectrum is that of independent particles, without local fields or spin–orbit coupling. The free electrons' damping isn't calculated, but taken as 0.1 eV. The transitions between bands are smeared by 0.1 eV, and their lifetimes, which would smooth peaks and dips, are left out.", "A reflectance is a flat surface's at normal incidence, and the colour is that of its mirror reflection in daylight. They and ε are means over polarisations. The film is free-standing and has that mean ε, and the sunlight is AM1.5G. The sphere is far smaller than the wavelength, and a value for a range is a mean over photon energy.", "These are the figures of the magnetic order that is given, and can change much with that order. The plasma energy and colour can be far off if the moments are false.", "The lowest plasmon is taken as the first energy at which ε₁ rises through zero with an ε₂ under 2, or under 5 if that zero is sharp. The strongest peak of energy loss can lie far higher. Over 8 eV ε₁ often grazes zero, so the plasmon can be many eV wide, and another zero could have counted. Its energy hasn't been tested against measurement."], "caution": "The crystal's structure or ground state is in some doubt; see the notes after the results.", "structure": {"cell": {"a": 5.23}, "sites": [["Nb", "6f", 0.246, 0, 0.5], ["Pt", "1a", 0, 0, 0], ["Sb", "1b", 0.5, 0.5, 0.5]], "relaxed_in": "r²SCAN", "starting_structure": "a calculated one, made by putting other elements into a structure from the Materials Project or the Crystallography Open Database and relaxing it with the learned potential PET-OMat"}, "values": {"unscreened_plasma_energy_of_free_electrons_eV": 2.82, "lowest_plasmon_eV": 20.37, "interband_onset_eV": null, "reflectance_percent": {"450 nm": 61, "550 nm": 63, "633 nm": 66, "650 nm": 66}, "permittivity_at_633_nm": {"ε1": -7.4, "ε2": 36}, "interband_ε2": {"0.5 eV": 93, "0.75 eV": 57, "1 eV": 48, "1.25 eV": 56, "1.5 eV": 53, "2 eV": 34, "3 eV": 19, "5 eV": 10}, "plasmonic_quality_−ε1/ε2_at_633_nm": 0.21, "colour_CIELAB": {"L*": 84, "a*": 2, "b*": 2, "C*": 3}, "sunlight_absorbed_by_an_opaque_piece_percent": 35, "daylight_through_a_10_nm_film_percent": 14, "absorption_of_a_small_sphere_in_water_um2_per_um3": {"400 to 700 nm": 11, "700 to 1350 nm": 2.7}, "mean_interband_ε2_from_800_to_2500_nm": 57}, "ground_state": {"method": "r²SCAN", "program": "dft", "energy_above_hull_meV_per_atom": 78, "magnetic_order": "ferromagnetic", "kind_of_order_is_decided_in_this_method": false}, "notes_on_the_results": {"notes": ["The mean ε₁ first rises through zero at 0.74 eV, but with an ε₂ of 60 that is too damped to count as a plasmon. The lowest zero that is sharp, or has little loss, is the plasmon at 20.37 eV.", "The mean ε₂ of the transitions between bands is already over 1 at 0.3 eV, the lowest energy that is looked at, so no onset is given. A clear window, in which it stays under 1 just above the plasmon, is looked for only where the plasmon lies under 5 eV.", "The absorption of a small sphere of it in water has no strong, clear peak between 0.5 and 5 eV, but rises to 52 μm² per μm³ by 5 eV. The sphere's plasmon needs ε₁ near −3.5 and a small ε₂.", "The remaining notes are on the crystal's structure and ground state.", "The magnetic order is undecided, since the lowest states are too close to rank with confidence. DFT often gives a metal weak moments that the real one lacks, so this one's may not be real."]}, "run_times": {"this_property": ["r²SCAN single point with independent-particle optics (8 atoms, 686 k-points, 136 bands, k·p interpolation between the k-points, spin-polarised): 2.1 min on 4 vCPUs (AMD EPYC)."]}}